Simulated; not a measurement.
{"material": "amorphous Ba₀.₇Nb₀.₃O₁.₄₅ on 4H-SiC", "family": "amorphous insulators on GaN and silicon carbide", "design": {"channel": "4H-SiC", "host": "Ba", "guest": "Nb", "share": 0.3, "nitrogen": 0}, "what": "one periodic stack of amorphous Ba₀.₇Nb₀.₃O₁.₄₅ and 4H-SiC(0001), with two interfaces", "formula": "Ba24Nb10C120H24O61Si120", "method": "Quenched from the melt with the learned potential PET-MAD, and partly relaxed in r²SCAN with the channel's inner planes held. The barriers use this stack's line-up, HSE06 edges for the channel, and dielectric-dependent PBE0 edges for the vibrating glass. The channel is two mirrored halves, whose backs are capped with hydrogen and face each other across a gap.", "check_against_measurements": {"summary": "Barriers for holes were compared with 18 photoemission values from three groups, mostly of simple oxides on GaN. A change of insulator within one group's values was 0.63 eV off, against 1.03 eV for predicting no change, but among the metal oxides alone it was hardly better than predicting no change. Barriers for electrons failed the same check (1.6 eV off, no better than no change), and oxynitrides, the interface's own dipole and the other properties are unchecked.", "properties": {"barrier for holes": {"bar": "missed, with an error in a change of 0.63 eV, where 0.5 was allowed and predicting no change gives 1.03", "least_change_taken_as_resolved": "0.65 eV"}}, "failed": {"barrier for electrons": "an error in a change of 1.63 eV, against a bar of 0.50 and 1.60 for predicting no change"}}, "known_limit": "Against 12 measured cases on GaN and SiC, ten of this method's conduction edges were within about 0.8 eV, as often high as low. MgO's was about 3 eV too low, and that of an oxide of Al and Ti 1.5 eV too high. So a change in the barrier for electrons between insulators was no better than predicting none.", "caveats": ["By our own rule, a cell is partly crystallised if its cations' strongest Bragg peak is over half a perfect crystal's. Glassy ones have 0.15 to 0.4 of it, and some lie between.", "The hybrid's gaps of these glasses can miss those of real films by about 2 eV either way. Silica's is 9.9 eV against a measured 8.9 (Afanas'ev and Stesmans, 2000), and MgO's barriers on GaN are 2.3 eV for holes and 0.1 for electrons, against a measured 1.2 and 2.8 (Supardan and colleagues, 2019)."], "quench_ps": 13.8, "partly_crystallised": false, "strongest_bragg_peak_of_the_cations": 0.324, "barriers_ev": {"electrons": 0.323, "holes": 1.617}, "r2scan_gap_at_one_k_point_ev": 1.557, "largest_force_left_ev_angstrom": 0.128, "structure_from_learned_potential": {"lattice_angstrom": [[9.228, 5.328, 0.0], [-9.228, 5.328, 0.0], [0.0, 0.0, 49.653]], "sites_fractional": [["Si", 0.0046, 0.503, 0.553], ["Si", 0.1679, 0.8334, 0.5527], ["Si", 0.0004, 0.0016, 0.5545], ["Si", 0.1677, 0.3393, 0.5518], ["Si", 0.3354, 0.6713, 0.5531], ["Si", 0.3345, 0.1688, 0.5426], ["Si", 0.4985, 0.5021, 0.5523], ["Si", 0.6716, 0.8395, 0.5532], ["Si", 0.5039, 0.0021, 0.5517], ["Si", 0.6578, 0.3273, 0.5531], ["Si", 0.8305, 0.6633, 0.5556], ["Si", 0.8337, 0.1758, 0.5524], ["C", 0.1691, 0.6698, 0.5394], ["C", 0.3346, 0.0005, 0.5391], ["C", 0.1663, 0.1692, 0.54], ["C", 0.3335, 0.5044, 0.5394], ["C", 0.5015, 0.8349, 0.5397], ["C", 0.4998, 0.3368, 0.5378], ["C", 0.6682, 0.6685, 0.5404], ["C", 0.8377, 0.0067, 0.5402], ["C", 0.6647, 0.1674, 0.5388], ["C", 0.8314, 0.4972, 0.5414], ["C", 0.9993, 0.8333, 0.5413], ["C", 0.0026, 0.3373, 0.5389], ["Si", 0.1666, 0.6666, 0.5015], ["Si", 0.3336, 0.9989, 0.5004], ["Si", 0.165, 0.167, 0.5007], ["Si", 0.3333, 0.5017, 0.5015], ["Si", 0.5006, 0.8332, 0.5016], ["Si", 0.5014, 0.3352, 0.5001], ["Si", 0.6675, 0.6675, 0.5022], ["Si", 0.8339, 0.0007, 0.502], ["Si", 0.6668, 0.1667, 0.5013], ["Si", 0.8332, 0.4996, 0.5025], ["Si", 0.9984, 0.8322, 0.5024], ["Si", 0.0003, 0.3344, 0.5013], ["C", 0.1667, 0.5, 0.4886], ["C", 0.3333, 0.8333, 0.4886], ["C", 0.1667, 1.0, 0.4886], ["C", 0.3333, 0.3333, 0.4886], ["C", 0.5, 0.6667, 0.4886], ["C", 0.5, 0.1667, 0.4886], ["C", 0.6667, 0.5, 0.4886], ["C", 0.8333, 0.8333, 0.4886], ["C", 0.6667, 1.0, 0.4886], ["C", 0.8333, 0.3333, 0.4886], ["C", 0.0, 0.6667, 0.4886], ["C", 0.0, 0.1667, 0.4886], ["Si", 0.1667, 0.5, 0.4505], ["Si", 0.3333, 0.8333, 0.4505], ["Si", 0.1667, 1.0, 0.4505], ["Si", 0.3333, 0.3333, 0.4505], ["Si", 0.5, 0.6667, 0.4505], ["Si", 0.5, 0.1667, 0.4505], ["Si", 0.6667, 0.5, 0.4505], ["Si", 0.8333, 0.8333, 0.4505], ["Si", 0.6667, 1.0, 0.4505], ["Si", 0.8333, 0.3333, 0.4505], ["Si", 0.0, 0.6667, 0.4505], ["Si", 0.0, 0.1667, 0.4505], ["C", 0.1667, 0.6667, 0.4378], ["C", 0.3333, 0.0, 0.4378], ["C", 0.1667, 0.1667, 0.4378], ["C", 0.3333, 0.5, 0.4378], ["C", 0.5, 0.8333, 0.4378], ["C", 0.5, 0.3333, 0.4378], ["C", 0.6667, 0.6667, 0.4378], ["C", 0.8333, 0.0, 0.4378], ["C", 0.6667, 0.1667, 0.4378], ["C", 0.8333, 0.5, 0.4378], ["C", 0.0, 0.8333, 0.4378], ["C", 0.0, 0.3333, 0.4378], ["Si", 0.1667, 0.6667, 0.3998], ["Si", 0.3333, 0.0, 0.3998], ["Si", 0.1667, 0.1667, 0.3998], ["Si", 0.3333, 0.5, 0.3998], ["Si", 0.5, 0.8333, 0.3998], ["Si", 0.5, 0.3333, 0.3998], ["Si", 0.6667, 0.6667, 0.3998], ["Si", 0.8333, 0.0, 0.3998], ["Si", 0.6667, 0.1667, 0.3998], ["Si", 0.8333, 0.5, 0.3998], ["Si", 0.0, 0.8333, 0.3998], ["Si", 0.0, 0.3333, 0.3998], ["C", 1.0, 0.5, 0.3872], ["C", 0.1667, 0.8333, 0.3872], ["C", 0.0, 0.0, 0.3872], ["C", 0.1667, 0.3333, 0.3872], ["C", 0.3333, 0.6667, 0.3872], ["C", 0.3333, 0.1667, 0.3872], ["C", 0.5, 0.5, 0.3872], ["C", 0.6667, 0.8333, 0.3872], ["C", 0.5, 1.0, 0.3872], ["C", 0.6667, 0.3333, 0.3872], ["C", 0.8333, 0.6667, 0.3872], ["C", 0.8333, 0.1667, 0.3872], ["Si", 1.0, 0.5, 0.3491], ["Si", 0.1667, 0.8333, 0.3491], ["Si", 0.0, 0.0, 0.3491], ["Si", 0.1667, 0.3333, 0.3491], ["Si", 0.3333, 0.6667, 0.3491], ["Si", 0.3333, 0.1667, 0.3491], ["Si", 0.5, 0.5, 0.3491], ["Si", 0.6667, 0.8333, 0.3491], ["Si", 0.5, 1.0, 0.3491], ["Si", 0.6667, 0.3333, 0.3491], ["Si", 0.8333, 0.6667, 0.3491], ["Si", 0.8333, 0.1667, 0.3491], ["C", 0.1667, 0.6667, 0.3364], ["C", 0.3333, 0.0, 0.3364], ["C", 0.1667, 0.1667, 0.3364], ["C", 0.3333, 0.5, 0.3364], ["C", 0.5, 0.8333, 0.3364], ["C", 0.5, 0.3333, 0.3364], ["C", 0.6667, 0.6667, 0.3364], ["C", 0.8333, 0.0, 0.3364], ["C", 0.6667, 0.1667, 0.3364], ["C", 0.8333, 0.5, 0.3364], ["C", 0.0, 0.8333, 0.3364], ["C", 0.0, 0.3333, 0.3364], ["H", 0.1667, 0.6667, 0.3148], ["H", 0.3333, 0.0, 0.3148], ["H", 0.1667, 0.1667, 0.3148], ["H", 0.3333, 0.5, 0.3148], ["H", 0.5, 0.8333, 0.3148], ["H", 0.5, 0.3333, 0.3148], ["H", 0.6667, 0.6667, 0.3148], ["H", 0.8333, 0.0, 0.3148], ["H", 0.6667, 0.1667, 0.3148], ["H", 0.8333, 0.5, 0.3148], ["H", 0.0, 0.8333, 0.3148], ["H", 0.0, 0.3333, 0.3148], ["Si", 0.0013, 0.5093, 0.9993], ["Si", 0.1673, 0.8384, 0.0009], ["Si", 0.0005, 0.0042, 0.0119], ["Si", 0.1611, 0.3367, 0.997], ["Si", 0.3352, 0.6704, 0.0001], ["Si", 0.326, 0.166, 0.9992], ["Si", 0.5019, 0.4992, 0.9976], ["Si", 0.6651, 0.8302, 0.9991], ["Si", 0.4975, 0.0026, 0.9999], ["Si", 0.6673, 0.3322, 0.998], ["Si", 0.833, 0.6717, 0.9999], ["Si", 0.8319, 0.1649, 0.9989], ["C", 0.169, 0.6717, 0.0129], ["C", 0.3311, 0.003, 0.0131], ["C", 0.1654, 0.174, 0.0134], ["C", 0.3325, 0.5002, 0.0107], ["C", 0.5009, 0.8353, 0.0123], ["C", 0.4983, 0.3316, 0.0112], ["C", 0.6648, 0.6658, 0.0125], ["C", 0.8305, 0.9991, 0.0135], ["C", 0.6674, 0.1671, 0.0122], ["C", 0.8322, 0.5032, 0.0119], ["C", 0.001, 0.8359, 0.014], ["C", 0.9973, 0.3367, 0.0113], ["Si", 0.1676, 0.6674, 0.0507], ["Si", 0.3337, 0.0008, 0.0507], ["Si", 0.1683, 0.1701, 0.0517], ["Si", 0.3333, 0.5001, 0.0497], ["Si", 0.4998, 0.8331, 0.0504], ["Si", 0.5004, 0.3332, 0.0497], ["Si", 0.6652, 0.6653, 0.0503], ["Si", 0.8311, 0.9998, 0.0519], ["Si", 0.667, 0.1675, 0.0502], ["Si", 0.8322, 0.4996, 0.0501], ["Si", 0.0002, 0.8321, 0.0522], ["Si", 0.9995, 0.3346, 0.0498], ["C", 0.1667, 0.5, 0.0633], ["C", 0.3333, 0.8333, 0.0633], ["C", 0.1667, 1.0, 0.0633], ["C", 0.3333, 0.3333, 0.0633], ["C", 0.5, 0.6667, 0.0633], ["C", 0.5, 0.1667, 0.0633], ["C", 0.6667, 0.5, 0.0633], ["C", 0.8333, 0.8333, 0.0633], ["C", 0.6667, 1.0, 0.0633], ["C", 0.8333, 0.3333, 0.0633], ["C", 0.0, 0.6667, 0.0633], ["C", 0.0, 0.1667, 0.0633], ["Si", 0.1667, 0.5, 0.1014], ["Si", 0.3333, 0.8333, 0.1014], ["Si", 0.1667, 1.0, 0.1014], ["Si", 0.3333, 0.3333, 0.1014], ["Si", 0.5, 0.6667, 0.1014], ["Si", 0.5, 0.1667, 0.1014], ["Si", 0.6667, 0.5, 0.1014], ["Si", 0.8333, 0.8333, 0.1014], ["Si", 0.6667, 1.0, 0.1014], ["Si", 0.8333, 0.3333, 0.1014], ["Si", 0.0, 0.6667, 0.1014], ["Si", 0.0, 0.1667, 0.1014], ["C", 0.1667, 0.6667, 0.1141], ["C", 0.3333, 0.0, 0.1141], ["C", 0.1667, 0.1667, 0.1141], ["C", 0.3333, 0.5, 0.1141], ["C", 0.5, 0.8333, 0.1141], ["C", 0.5, 0.3333, 0.1141], ["C", 0.6667, 0.6667, 0.1141], ["C", 0.8333, 0.0, 0.1141], ["C", 0.6667, 0.1667, 0.1141], ["C", 0.8333, 0.5, 0.1141], ["C", 0.0, 0.8333, 0.1141], ["C", 0.0, 0.3333, 0.1141], ["Si", 0.1667, 0.6667, 0.1521], ["Si", 0.3333, 0.0, 0.1521], ["Si", 0.1667, 0.1667, 0.1521], ["Si", 0.3333, 0.5, 0.1521], ["Si", 0.5, 0.8333, 0.1521], ["Si", 0.5, 0.3333, 0.1521], ["Si", 0.6667, 0.6667, 0.1521], ["Si", 0.8333, 0.0, 0.1521], ["Si", 0.6667, 0.1667, 0.1521], ["Si", 0.8333, 0.5, 0.1521], ["Si", 0.0, 0.8333, 0.1521], ["Si", 0.0, 0.3333, 0.1521], ["C", 1.0, 0.5, 0.1647], ["C", 0.1667, 0.8333, 0.1647], ["C", 0.0, 0.0, 0.1647], ["C", 0.1667, 0.3333, 0.1647], ["C", 0.3333, 0.6667, 0.1647], ["C", 0.3333, 0.1667, 0.1647], ["C", 0.5, 0.5, 0.1647], ["C", 0.6667, 0.8333, 0.1647], ["C", 0.5, 1.0, 0.1647], ["C", 0.6667, 0.3333, 0.1647], ["C", 0.8333, 0.6667, 0.1647], ["C", 0.8333, 0.1667, 0.1647], ["Si", 1.0, 0.5, 0.2028], ["Si", 0.1667, 0.8333, 0.2028], ["Si", 0.0, 0.0, 0.2028], ["Si", 0.1667, 0.3333, 0.2028], ["Si", 0.3333, 0.6667, 0.2028], ["Si", 0.3333, 0.1667, 0.2028], ["Si", 0.5, 0.5, 0.2028], ["Si", 0.6667, 0.8333, 0.2028], ["Si", 0.5, 1.0, 0.2028], ["Si", 0.6667, 0.3333, 0.2028], ["Si", 0.8333, 0.6667, 0.2028], ["Si", 0.8333, 0.1667, 0.2028], ["C", 0.1667, 0.6667, 0.2155], ["C", 0.3333, 0.0, 0.2155], ["C", 0.1667, 0.1667, 0.2155], ["C", 0.3333, 0.5, 0.2155], ["C", 0.5, 0.8333, 0.2155], ["C", 0.5, 0.3333, 0.2155], ["C", 0.6667, 0.6667, 0.2155], ["C", 0.8333, 0.0, 0.2155], ["C", 0.6667, 0.1667, 0.2155], ["C", 0.8333, 0.5, 0.2155], ["C", 0.0, 0.8333, 0.2155], ["C", 0.0, 0.3333, 0.2155], ["H", 0.1667, 0.6667, 0.2371], ["H", 0.3333, 0.0, 0.2371], ["H", 0.1667, 0.1667, 0.2371], ["H", 0.3333, 0.5, 0.2371], ["H", 0.5, 0.8333, 0.2371], ["H", 0.5, 0.3333, 0.2371], ["H", 0.6667, 0.6667, 0.2371], ["H", 0.8333, 0.0, 0.2371], ["H", 0.6667, 0.1667, 0.2371], ["H", 0.8333, 0.5, 0.2371], ["H", 0.0, 0.8333, 0.2371], ["H", 0.0, 0.3333, 0.2371], ["Ba", 0.595, 0.5709, 0.7614], ["O", 0.1533, 0.8358, 0.9677], ["Ba", 0.9539, 0.9586, 0.9494], ["O", 0.4844, 0.0018, 0.9678], ["O", 0.0281, 0.5092, 0.5856], ["O", 0.4778, 0.1157, 0.8521], ["Ba", 0.5807, 0.8919, 0.6881], ["O", 0.1476, 0.2734, 0.7004], ["O", 0.969, 0.4011, 0.7477], ["O", 0.4333, 0.9589, 0.7868], ["O", 0.0262, 0.7375, 0.7578], ["O", 0.1317, 0.8156, 0.6773], ["O", 0.7348, 0.0795, 0.862], ["O", 0.2926, 0.4224, 0.7687], ["O", 0.9065, 0.9943, 0.712], ["Ba", 0.5838, 0.6649, 0.6201], ["O", 0.0952, 0.0316, 0.7849], ["O", 0.5907, 0.5465, 0.8906], ["O", 0.2695, 0.6507, 0.6937], ["O", 0.6149, 0.304, 0.5845], ["Nb", 0.5699, 0.9821, 0.7609], ["O", 0.5109, 0.4995, 0.9649], ["O", 0.5027, 0.8665, 0.6353], ["O", 0.6809, 0.8383, 0.9671], ["O", 0.3762, 0.4129, 0.8253], ["Nb", 0.6366, 0.7368, 0.8846], ["O", 0.4611, 0.3072, 0.6556], ["Ba", 0.9217, 0.337, 0.934], ["O", 0.7516, 0.083, 0.778], ["O", 0.8232, 0.1449, 0.6749], ["Ba", 0.66, 0.5319, 0.8332], ["O", 0.1512, 0.3309, 0.9645], ["Nb", 0.0181, 0.8321, 0.7884], ["O", 0.5626, 0.0771, 0.7299], ["O", 0.6749, 0.3291, 0.9653], ["O", 0.1389, 0.5778, 0.919], ["Ba", 0.3141, 0.0913, 0.6794], ["Nb", 0.2101, 0.7237, 0.944], ["Nb", 0.3676, 0.8655, 0.6121], ["O", 0.0183, 0.3618, 0.6329], ["O", 0.6636, 0.774, 0.8481], ["Nb", 0.6665, 0.2056, 0.8659], ["O", 0.8298, 0.6561, 0.5885], ["O", 0.3159, 0.4895, 0.6334], ["O", 0.6795, 0.8535, 0.5854], ["O", 0.8229, 0.7566, 0.798], ["O", 0.7904, 0.8534, 0.9079], ["O", 0.6783, 0.2486, 0.9034], ["Ba", 0.342, 0.4896, 0.9295], ["O", 0.3161, 0.9811, 0.6316], ["O", 0.8295, 0.2037, 0.5841], ["Ba", 0.3841, 0.1724, 0.8034], ["O", 0.194, 0.844, 0.5851], ["O", 0.6614, 0.7293, 0.6721], ["Ba", 0.8338, 0.0581, 0.6188], ["O", 0.6511, 0.5042, 0.7185], ["Ba", 0.8621, 0.388, 0.7933], ["Ba", 0.4343, 0.4827, 0.6849], ["O", 0.4771, 0.7371, 0.898], ["Ba", 0.3574, 0.2463, 0.6095], ["Nb", 0.9834, 0.1263, 0.684], ["Ba", 0.0316, 0.1965, 0.7519], ["Ba", 0.6118, 0.9535, 0.9315], ["Ba", 0.8069, 0.4078, 0.6175], ["O", 0.4841, 0.4818, 0.584], ["Ba", 0.77, 0.3419, 0.7134], ["O", 0.3342, 0.68, 0.9658], ["O", 0.334, 0.676, 0.587], ["Ba", 0.436, 0.145, 0.9328], ["O", 0.8341, 0.1403, 0.9667], ["O", 0.1169, 0.8127, 0.8172], ["O", 0.943, 0.5245, 0.676], ["O", 0.0179, 0.5387, 0.9668], ["O", 0.1708, 0.3445, 0.5851], ["Nb", 0.1362, 0.6506, 0.6697], ["Nb", 0.1708, 0.4789, 0.6119], ["Ba", 0.3465, 0.8283, 0.836], ["O", 0.8546, 0.7043, 0.9682], ["Ba", 0.8478, 0.0094, 0.8211], ["Nb", 0.2417, 0.4305, 0.8043], ["Ba", 0.8598, 0.7319, 0.6991], ["O", 0.3169, 0.8732, 0.9214], ["O", 0.2879, 0.1524, 0.9677], ["O", 0.4915, 0.9925, 0.5848], ["O", 0.1868, 0.672, 0.6317], ["O", 0.24, 0.603, 0.8062], ["O", 0.6201, 0.3851, 0.7904], ["Ba", 0.7263, 0.5324, 0.9332], ["O", 0.7774, 0.3739, 0.8469], ["O", 0.5272, 0.8016, 0.7483], ["Ba", 0.0257, 0.8407, 0.6202], ["O", 0.0426, 0.0462, 0.6566], ["Ba", 0.204, 0.6365, 0.7483], ["O", 0.051, 0.2813, 0.808], ["O", 0.0178, 0.0167, 0.587]]}, "structure_after_r2scan": {"lattice_angstrom": [[9.228, 5.328, 0.0], [-9.228, 5.328, 0.0], [0.0, 0.0, 49.653]], "sites_fractional": [["Si", 0.0042, 0.5007, 0.5529], ["Si", 0.1702, 0.8322, 0.5525], ["Si", 0.0013, 0.9985, 0.5544], ["Si", 0.1664, 0.3368, 0.5516], ["Si", 0.3357, 0.6684, 0.5521], ["Si", 0.3349, 0.1673, 0.543], ["Si", 0.497, 0.498, 0.5518], ["Si", 0.6707, 0.836, 0.5529], ["Si", 0.5046, 0.0003, 0.5513], ["Si", 0.657, 0.325, 0.5525], ["Si", 0.8298, 0.6604, 0.5552], ["Si", 0.8337, 0.1732, 0.5526], ["C", 0.1688, 0.6673, 0.5393], ["C", 0.3355, 0.9997, 0.5388], ["C", 0.1662, 0.1672, 0.54], ["C", 0.3326, 0.5014, 0.5391], ["C", 0.5016, 0.833, 0.5394], ["C", 0.4997, 0.3347, 0.5374], ["C", 0.6673, 0.6658, 0.5403], ["C", 0.8376, 0.0042, 0.5404], ["C", 0.6657, 0.1656, 0.5387], ["C", 0.8315, 0.4953, 0.5413], ["C", 0.9999, 0.8307, 0.5413], ["C", 0.0016, 0.3349, 0.5389], ["Si", 0.1664, 0.6661, 0.5015], ["Si", 0.3338, 0.9991, 0.5003], ["Si", 0.1653, 0.1667, 0.5007], ["Si", 0.333, 0.5011, 0.5013], ["Si", 0.5007, 0.8329, 0.5015], ["Si", 0.501, 0.3345, 0.4999], ["Si", 0.6672, 0.6669, 0.5021], ["Si", 0.8341, 0.0004, 0.5022], ["Si", 0.6671, 0.1664, 0.5012], ["Si", 0.8332, 0.499, 0.5024], ["Si", 0.9986, 0.8317, 0.5025], ["Si", 0.0002, 0.334, 0.5014], ["C", 0.1667, 0.5, 0.4886], ["C", 0.3333, 0.8333, 0.4886], ["C", 0.1667, 1.0, 0.4886], ["C", 0.3333, 0.3333, 0.4886], ["C", 0.5, 0.6667, 0.4886], ["C", 0.5, 0.1667, 0.4886], ["C", 0.6667, 0.5, 0.4886], ["C", 0.8333, 0.8333, 0.4886], ["C", 0.6667, 1.0, 0.4886], ["C", 0.8333, 0.3333, 0.4886], ["C", 0.0, 0.6667, 0.4886], ["C", 0.0, 0.1667, 0.4886], ["Si", 0.1667, 0.5, 0.4505], ["Si", 0.3333, 0.8333, 0.4505], ["Si", 0.1667, 1.0, 0.4505], ["Si", 0.3333, 0.3333, 0.4505], ["Si", 0.5, 0.6667, 0.4505], ["Si", 0.5, 0.1667, 0.4505], ["Si", 0.6667, 0.5, 0.4505], ["Si", 0.8333, 0.8333, 0.4505], ["Si", 0.6667, 1.0, 0.4505], ["Si", 0.8333, 0.3333, 0.4505], ["Si", 0.0, 0.6667, 0.4505], ["Si", 0.0, 0.1667, 0.4505], ["C", 0.1667, 0.6667, 0.4378], ["C", 0.3333, 0.0, 0.4378], ["C", 0.1667, 0.1667, 0.4378], ["C", 0.3333, 0.5, 0.4378], ["C", 0.5, 0.8333, 0.4378], ["C", 0.5, 0.3333, 0.4378], ["C", 0.6667, 0.6667, 0.4378], ["C", 0.8333, 0.0, 0.4378], ["C", 0.6667, 0.1667, 0.4378], ["C", 0.8333, 0.5, 0.4378], ["C", 0.0, 0.8333, 0.4378], ["C", 0.0, 0.3333, 0.4378], ["Si", 0.1667, 0.6667, 0.3998], ["Si", 0.3333, 0.0, 0.3998], ["Si", 0.1667, 0.1667, 0.3998], ["Si", 0.3333, 0.5, 0.3998], ["Si", 0.5, 0.8333, 0.3998], ["Si", 0.5, 0.3333, 0.3998], ["Si", 0.6667, 0.6667, 0.3998], ["Si", 0.8333, 0.0, 0.3998], ["Si", 0.6667, 0.1667, 0.3998], ["Si", 0.8333, 0.5, 0.3998], ["Si", 0.0, 0.8333, 0.3998], ["Si", 0.0, 0.3333, 0.3998], ["C", 1.0, 0.5, 0.3872], ["C", 0.1667, 0.8333, 0.3872], ["C", 0.0, 0.0, 0.3872], ["C", 0.1667, 0.3333, 0.3872], ["C", 0.3333, 0.6667, 0.3872], ["C", 0.3333, 0.1667, 0.3872], ["C", 0.5, 0.5, 0.3872], ["C", 0.6667, 0.8333, 0.3872], ["C", 0.5, 1.0, 0.3872], ["C", 0.6667, 0.3333, 0.3872], ["C", 0.8333, 0.6667, 0.3872], ["C", 0.8333, 0.1667, 0.3872], ["Si", 1.0, 0.5, 0.3491], ["Si", 0.1667, 0.8333, 0.3491], ["Si", 0.0, 0.0, 0.3491], ["Si", 0.1667, 0.3333, 0.3491], ["Si", 0.3333, 0.6667, 0.3491], ["Si", 0.3333, 0.1667, 0.3491], ["Si", 0.5, 0.5, 0.3491], ["Si", 0.6667, 0.8333, 0.3491], ["Si", 0.5, 1.0, 0.3491], ["Si", 0.6667, 0.3333, 0.3491], ["Si", 0.8333, 0.6667, 0.3491], ["Si", 0.8333, 0.1667, 0.3491], ["C", 0.1667, 0.6667, 0.3364], ["C", 0.3333, 0.0, 0.3364], ["C", 0.1667, 0.1667, 0.3364], ["C", 0.3333, 0.5, 0.3364], ["C", 0.5, 0.8333, 0.3364], ["C", 0.5, 0.3333, 0.3364], ["C", 0.6667, 0.6667, 0.3364], ["C", 0.8333, 0.0, 0.3364], ["C", 0.6667, 0.1667, 0.3364], ["C", 0.8333, 0.5, 0.3364], ["C", 0.0, 0.8333, 0.3364], ["C", 0.0, 0.3333, 0.3364], ["H", 0.1667, 0.6667, 0.3148], ["H", 0.3333, 0.0, 0.3148], ["H", 0.1667, 0.1667, 0.3148], ["H", 0.3333, 0.5, 0.3148], ["H", 0.5, 0.8333, 0.3148], ["H", 0.5, 0.3333, 0.3148], ["H", 0.6667, 0.6667, 0.3148], ["H", 0.8333, 0.0, 0.3148], ["H", 0.6667, 0.1667, 0.3148], ["H", 0.8333, 0.5, 0.3148], ["H", 0.0, 0.8333, 0.3148], ["H", 0.0, 0.3333, 0.3148], ["Si", 0.9994, 0.5066, 0.9996], ["Si", 0.1671, 0.8368, 0.0004], ["Si", 0.0011, 0.0027, 0.0109], ["Si", 0.1592, 0.3334, 0.9974], ["Si", 0.3349, 0.6682, 0.9999], ["Si", 0.3275, 0.1658, 0.9988], ["Si", 0.5008, 0.4982, 0.9979], ["Si", 0.6657, 0.8284, 0.9996], ["Si", 0.4983, 0.0014, 0.9993], ["Si", 0.6666, 0.3304, 0.998], ["Si", 0.8324, 0.6702, 0.0003], ["Si", 0.8307, 0.1613, 0.999], ["C", 0.1685, 0.6697, 0.0126], ["C", 0.3317, 0.0019, 0.0125], ["C", 0.1659, 0.172, 0.0132], ["C", 0.3315, 0.4985, 0.0107], ["C", 0.5006, 0.8339, 0.012], ["C", 0.4986, 0.331, 0.0112], ["C", 0.664, 0.6638, 0.0128], ["C", 0.831, 0.9973, 0.0137], ["C", 0.6669, 0.1655, 0.0121], ["C", 0.8314, 0.5015, 0.012], ["C", 0.001, 0.8346, 0.0139], ["C", 0.9958, 0.3346, 0.0113], ["Si", 0.1677, 0.6673, 0.0506], ["Si", 0.3338, 0.0006, 0.0504], ["Si", 0.168, 0.1693, 0.0516], ["Si", 0.3329, 0.4998, 0.0497], ["Si", 0.4998, 0.8328, 0.0502], ["Si", 0.5004, 0.3328, 0.0496], ["Si", 0.6651, 0.6649, 0.0504], ["Si", 0.8315, 0.9994, 0.0519], ["Si", 0.6669, 0.1672, 0.05], ["Si", 0.8319, 0.4992, 0.0501], ["Si", 0.0002, 0.8323, 0.0521], ["Si", 0.999, 0.3341, 0.0498], ["C", 0.1667, 0.5, 0.0633], ["C", 0.3333, 0.8333, 0.0633], ["C", 0.1667, 1.0, 0.0633], ["C", 0.3333, 0.3333, 0.0633], ["C", 0.5, 0.6667, 0.0633], ["C", 0.5, 0.1667, 0.0633], ["C", 0.6667, 0.5, 0.0633], ["C", 0.8333, 0.8333, 0.0633], ["C", 0.6667, 1.0, 0.0633], ["C", 0.8333, 0.3333, 0.0633], ["C", 0.0, 0.6667, 0.0633], ["C", 0.0, 0.1667, 0.0633], ["Si", 0.1667, 0.5, 0.1014], ["Si", 0.3333, 0.8333, 0.1014], ["Si", 0.1667, 1.0, 0.1014], ["Si", 0.3333, 0.3333, 0.1014], ["Si", 0.5, 0.6667, 0.1014], ["Si", 0.5, 0.1667, 0.1014], ["Si", 0.6667, 0.5, 0.1014], ["Si", 0.8333, 0.8333, 0.1014], ["Si", 0.6667, 1.0, 0.1014], ["Si", 0.8333, 0.3333, 0.1014], ["Si", 0.0, 0.6667, 0.1014], ["Si", 0.0, 0.1667, 0.1014], ["C", 0.1667, 0.6667, 0.1141], ["C", 0.3333, 0.0, 0.1141], ["C", 0.1667, 0.1667, 0.1141], ["C", 0.3333, 0.5, 0.1141], ["C", 0.5, 0.8333, 0.1141], ["C", 0.5, 0.3333, 0.1141], ["C", 0.6667, 0.6667, 0.1141], ["C", 0.8333, 0.0, 0.1141], ["C", 0.6667, 0.1667, 0.1141], ["C", 0.8333, 0.5, 0.1141], ["C", 0.0, 0.8333, 0.1141], ["C", 0.0, 0.3333, 0.1141], ["Si", 0.1667, 0.6667, 0.1521], ["Si", 0.3333, 0.0, 0.1521], ["Si", 0.1667, 0.1667, 0.1521], ["Si", 0.3333, 0.5, 0.1521], ["Si", 0.5, 0.8333, 0.1521], ["Si", 0.5, 0.3333, 0.1521], ["Si", 0.6667, 0.6667, 0.1521], ["Si", 0.8333, 0.0, 0.1521], ["Si", 0.6667, 0.1667, 0.1521], ["Si", 0.8333, 0.5, 0.1521], ["Si", 0.0, 0.8333, 0.1521], ["Si", 0.0, 0.3333, 0.1521], ["C", 1.0, 0.5, 0.1647], ["C", 0.1667, 0.8333, 0.1647], ["C", 0.0, 0.0, 0.1647], ["C", 0.1667, 0.3333, 0.1647], ["C", 0.3333, 0.6667, 0.1647], ["C", 0.3333, 0.1667, 0.1647], ["C", 0.5, 0.5, 0.1647], ["C", 0.6667, 0.8333, 0.1647], ["C", 0.5, 1.0, 0.1647], ["C", 0.6667, 0.3333, 0.1647], ["C", 0.8333, 0.6667, 0.1647], ["C", 0.8333, 0.1667, 0.1647], ["Si", 1.0, 0.5, 0.2028], ["Si", 0.1667, 0.8333, 0.2028], ["Si", 0.0, 0.0, 0.2028], ["Si", 0.1667, 0.3333, 0.2028], ["Si", 0.3333, 0.6667, 0.2028], ["Si", 0.3333, 0.1667, 0.2028], ["Si", 0.5, 0.5, 0.2028], ["Si", 0.6667, 0.8333, 0.2028], ["Si", 0.5, 1.0, 0.2028], ["Si", 0.6667, 0.3333, 0.2028], ["Si", 0.8333, 0.6667, 0.2028], ["Si", 0.8333, 0.1667, 0.2028], ["C", 0.1667, 0.6667, 0.2155], ["C", 0.3333, 0.0, 0.2155], ["C", 0.1667, 0.1667, 0.2155], ["C", 0.3333, 0.5, 0.2155], ["C", 0.5, 0.8333, 0.2155], ["C", 0.5, 0.3333, 0.2155], ["C", 0.6667, 0.6667, 0.2155], ["C", 0.8333, 0.0, 0.2155], ["C", 0.6667, 0.1667, 0.2155], ["C", 0.8333, 0.5, 0.2155], ["C", 0.0, 0.8333, 0.2155], ["C", 0.0, 0.3333, 0.2155], ["H", 0.1667, 0.6667, 0.2371], ["H", 0.3333, 0.0, 0.2371], ["H", 0.1667, 0.1667, 0.2371], ["H", 0.3333, 0.5, 0.2371], ["H", 0.5, 0.8333, 0.2371], ["H", 0.5, 0.3333, 0.2371], ["H", 0.6667, 0.6667, 0.2371], ["H", 0.8333, 0.0, 0.2371], ["H", 0.6667, 0.1667, 0.2371], ["H", 0.8333, 0.5, 0.2371], ["H", 0.0, 0.8333, 0.2371], ["H", 0.0, 0.3333, 0.2371], ["Ba", 0.5875, 0.5084, 0.7627], ["O", 0.1522, 0.8323, 0.9673], ["Ba", 0.9449, 0.9492, 0.9491], ["O", 0.4895, 0.0006, 0.9671], ["O", 0.0273, 0.506, 0.5857], ["O", 0.4713, 0.0679, 0.8514], ["Ba", 0.5834, 0.856, 0.6869], ["O", 0.1476, 0.2174, 0.7014], ["O", 0.9573, 0.3336, 0.748], ["O", 0.4398, 0.9002, 0.7872], ["O", 0.0379, 0.6726, 0.7612], ["O", 0.1157, 0.7666, 0.6723], ["O", 0.7087, 0.0042, 0.8569], ["O", 0.2818, 0.3606, 0.7696], ["O", 0.8898, 0.9419, 0.7103], ["Ba", 0.5955, 0.6511, 0.6185], ["O", 0.0823, 0.9626, 0.7837], ["O", 0.5632, 0.5074, 0.8918], ["O", 0.2426, 0.5944, 0.6915], ["O", 0.6119, 0.2994, 0.5838], ["Nb", 0.5683, 0.9151, 0.7606], ["O", 0.5082, 0.5001, 0.9651], ["O", 0.5214, 0.8693, 0.6345], ["O", 0.6837, 0.8318, 0.9675], ["O", 0.3568, 0.3323, 0.8263], ["Nb", 0.6179, 0.697, 0.8824], ["O", 0.4454, 0.2735, 0.6558], ["Ba", 0.9024, 0.3228, 0.935], ["O", 0.7517, 0.0086, 0.7771], ["O", 0.8307, 0.1182, 0.6741], ["Ba", 0.6388, 0.459, 0.835], ["O", 0.1437, 0.3234, 0.9649], ["Nb", 0.0237, 0.7691, 0.7907], ["O", 0.5653, 0.0175, 0.7305], ["O", 0.675, 0.327, 0.9651], ["O", 0.1316, 0.5574, 0.9195], ["Ba", 0.3032, 0.0482, 0.6788], ["Nb", 0.196, 0.7031, 0.9448], ["Nb", 0.3794, 0.8645, 0.6124], ["O", 0.0472, 0.4192, 0.6382], ["O", 0.6449, 0.7087, 0.8456], ["Nb", 0.657, 0.1405, 0.865], ["O", 0.8251, 0.6488, 0.588], ["O", 0.323, 0.4782, 0.6312], ["O", 0.677, 0.8456, 0.5851], ["O", 0.8289, 0.6848, 0.8014], ["O", 0.7701, 0.8105, 0.9065], ["O", 0.6659, 0.1703, 0.9028], ["Ba", 0.3262, 0.4648, 0.9302], ["O", 0.3251, 0.9782, 0.631], ["O", 0.8313, 0.1992, 0.5846], ["Ba", 0.3691, 0.0999, 0.8031], ["O", 0.2024, 0.8433, 0.5846], ["O", 0.6551, 0.6876, 0.6708], ["Ba", 0.8354, 0.0426, 0.6175], ["O", 0.6418, 0.4541, 0.719], ["Ba", 0.8461, 0.3145, 0.7934], ["Ba", 0.4249, 0.4459, 0.6846], ["O", 0.4596, 0.7112, 0.8919], ["Ba", 0.349, 0.2332, 0.6093], ["Nb", 0.979, 0.0828, 0.6841], ["Ba", 0.0215, 0.132, 0.7522], ["Ba", 0.5876, 0.9127, 0.9312], ["Ba", 0.8003, 0.3877, 0.6164], ["O", 0.4782, 0.4714, 0.5834], ["Ba", 0.7619, 0.2916, 0.7132], ["O", 0.3334, 0.6741, 0.9654], ["O", 0.3371, 0.6698, 0.5862], ["Ba", 0.4295, 0.1273, 0.9322], ["O", 0.8313, 0.1309, 0.9669], ["O", 0.1434, 0.7852, 0.8189], ["O", 0.9207, 0.4864, 0.6777], ["O", 0.0127, 0.5342, 0.9669], ["O", 0.1665, 0.3427, 0.585], ["Nb", 0.1133, 0.5925, 0.6666], ["Nb", 0.1889, 0.493, 0.6106], ["Ba", 0.3629, 0.7733, 0.8381], ["O", 0.8545, 0.7025, 0.9684], ["Ba", 0.8461, 0.9409, 0.82], ["Nb", 0.231, 0.3639, 0.8055], ["Ba", 0.8491, 0.6798, 0.6975], ["O", 0.3003, 0.8511, 0.9215], ["O", 0.2949, 0.1577, 0.967], ["O", 0.4972, 0.9903, 0.5843], ["O", 0.2125, 0.6805, 0.63], ["O", 0.2415, 0.5401, 0.8098], ["O", 0.6091, 0.3199, 0.7916], ["Ba", 0.717, 0.5319, 0.9349], ["O", 0.7737, 0.3135, 0.8479], ["O", 0.5168, 0.7327, 0.7475], ["Ba", 0.0296, 0.8186, 0.6193], ["O", 0.0371, 0.0136, 0.6552], ["Ba", 0.1981, 0.5643, 0.7463], ["O", 0.0384, 0.2175, 0.8081], ["O", 0.0202, 0.01, 0.587]]}, "definitions": "The barrier for holes is the channel's valence edge less the insulator's, and that for electrons is the insulator's conduction edge less the channel's. By our own rule, the glass's valence edge passes over one filled level for every 20 anions, which in oxides usually puts it 0.2 to 0.7 eV under the highest, and with nitrogen can put it further. Its conduction edge passes over up to as many empty levels that are spread over fewer than ten atoms.", "run_times": ["r²SCAN and HSE06 on the channel's crystal (8 atoms): 8 s on 16 vCPUs (Intel Xeon).", "melt, quench and vibrations of the glass with PET-MAD, 6 runs (98 atoms): 2,192 to 2,291 s each on 4 vCPUs (AMD EPYC).", "r²SCAN relaxation of the glass in the DFT code, 6 runs (98 atoms): 448 to 1,599 s each on 16 vCPUs (AMD EPYC, Intel Xeon).", "levels of the glass in the DFT code, once with HSE06 and twice with dielectric-dependent PBE0, 6 runs (98 atoms): 342 to 1,246 s each on 16 vCPUs (AMD EPYC, Intel Xeon).", "melt and quench of the insulator on the channel with PET-MAD, 10 runs (263 atoms): 698 to 8,855 s each on 16 vCPUs (AMD EPYC, Intel Xeon).", "r²SCAN relaxation of the stack in the DFT code, 10 runs (359 atoms): 239 to 1,002 s each on 16 vCPUs (AMD EPYC, Intel Xeon)."]}